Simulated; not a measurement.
{"formula": "LaNi2Ga2", "space_group": "Fddd", "property": "electric field gradients and quadrupole couplings", "method": {"name": "r²SCAN", "program": "our DFT code", "known_error": "In our tests on 74 crystals, 83 quadrupole couplings of various elements lay typically 10% from the measured ones, and within 25% four times in five, though small ones can be far off."}, "notes": ["The gradients are for atoms at rest. Vzz is the tensor's principal value of largest size. A coupling is the size of eQVzz/h, for the isotope's tabulated quadrupole moment Q (Stone, IAEA, INDC(NDS)-0833, 2021).", "The gradient at Ni is less sure than the known error says. In our repeats of gradients over 0.3 × 10²¹ V/m² that passed our other checks, our DFT code's and VASP's sizes differed by over a quarter at 17 of 48 sites of Ni and 12 of 44 of Ir, against 4% of all others."], "caution": "Some of these results are doubtful; see the notes after them.", "values": {"sites": {"La": {"Vzz_1e21_V_per_m2": -4.5, "asymmetry": 0.91, "isotope": "139La", "quadrupole_coupling_size_MHz": 22.4, "highest_NQR_line_MHz": 4.37}, "Ni": {"Vzz_1e21_V_per_m2": 4.16, "asymmetry": 0.9, "isotope": "61Ni", "quadrupole_coupling_size_MHz": 16.3, "highest_NQR_line_MHz": 9.17}, "Ga": {"Vzz_1e21_V_per_m2": 8.95, "asymmetry": 0.34, "Vzz_axis": "at 79° to its shortest bond (to Ni)", "isotope": "69Ga", "quadrupole_coupling_size_MHz": 37.0, "highest_NQR_line_MHz": 18.9}}}, "structure": {"origin_choice": 2, "cell": {"a": 5.237, "b": 10.53, "c": 12.843}, "sites": [["La", "8a", 0.125, 0.125, 0.125], ["Ni", "16g", 0.125, 0.125, 0.5227], ["Ga", "16f", 0.125, 0.4336, 0.125]], "relaxed_in": "r²SCAN", "starting_structure": "a calculated one from the Alexandria database"}, "ground_state": {"method": "r²SCAN", "program": "our DFT code", "energy_above_hull_meV_per_atom": 20, "magnetic_order": "none"}, "notes_on_the_results": {"notes": ["By Löwdin's projections, Ga's p orbital along the axis of Vzz holds 0.72 electrons, and the two across it 0.85 each on average. These counts move charge from anions to cations, so they compare only between sites with like neighbours, and to about 0.03 electron. In our tests an imbalance of under 0.2 electron followed the gradient poorly.", "At La and Ni, a coarser mesh of k-points may change the gradient by up to a quarter, or by 0.04 × 10²¹ V/m² where it is small.", "Where the asymmetry is near 1, Vzz's sign and axis say little.", "The remaining notes are on the crystal's structure and ground state.", "Another structure of this formula, one built by analogy with a form of LaPd₂Ga₂, in space group P4/nmm, lies 10 meV per atom below the crystal."]}, "run_times": {"this_property": ["Our DFT code, r²SCAN single point with electric field gradients, 2 runs (10 atoms): 23 s (1,280 k-points) and 58 s (2,560 k-points) on 16 vCPUs (Intel Xeon).", "Our DFT code, r²SCAN single point (10 atoms, 500 k-points): 39 s on 4 vCPUs (AMD EPYC).", "Together these used 24 vCPU-minutes."]}}